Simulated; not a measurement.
{"title": "On fluorinated bixbyite Y₂O₃(111), with 3.1 F per nm², Al(CH₃)₃ hands one CH₃ to one Y atom, and leaves with one of the surface's halogen atoms", "sort": "barrier of a ligand exchange", "process": "A model of a step in thermal atomic layer etching. Materials and reagents are varied systematically, so this pair needn't be a known or workable etch.", "equation": "F* + Al(CH₃)₃ → CH₃* + AlF(CH₃)₂", "notation": "A star marks what is bound to the surface. Each gas is the one written molecule, though some would condense or form dimers, as those of Al and Ga do strongly.", "surface": "fluorinated bixbyite Y₂O₃(111), with 3.1 F per nm². The reacting atom is one of the top Y atoms, chosen for its bonds to F. It starts with 3 O and 3 F as neighbours, of which no F is terminal. Only paths that hand the ligand to that atom were searched.", "series": [{"series": "On fluorides and fluorinated surfaces, Al(CH₃)₃ hands one CH₃ to a metal atom, and leaves with one of the surface's halogen atoms", "what_changes": "the surface", "here": "fluorinated bixbyite Y₂O₃(111), with 3.1 F per nm²"}, {"series": "On fluorinated bixbyite Y₂O₃(111), with 3.1 F per nm², a reagent hands one CH₃ to one Y atom, and leaves with one of the surface's halogen atoms", "what_changes": "the reagent", "here": "Al(CH₃)₃"}, {"series": "On fluorinated bixbyite Y₂O₃(111), with 3.1 F per nm², M(CH₃)₃ hands one CH₃ to one Y atom, and leaves with one of the surface's halogen atoms", "what_changes": "the central atom M", "here": "Al"}, {"series": "On fluorinated bixbyite Y₂O₃(111), with 3.1 F per nm², a compound of Al hands one CH₃ to one Y atom, and leaves with one of the surface's halogen atoms", "what_changes": "the ligands that stay", "here": "Al(CH₃)₃"}, {"series": "On fluorinated bixbyite Y₂O₃(111), with 3.1 F per nm², Al(CH₃)₂L hands one L to one Y atom, and leaves with one of the surface's halogen atoms", "what_changes": "the ligand L", "here": "CH₃"}, {"series": "On fluorinated bixbyite Y₂O₃(111), with 3.1 F per nm², Al(CH₃)₃ hands one CH₃ after another to one Y atom", "what_changes": "the number that the atom has already", "here": 0}, {"series": "On fluorinated bixbyite Y₂O₃(111), with 3.1 F per nm², AlL₃ hands one L to one Y atom, and leaves with one of the surface's halogen atoms", "what_changes": "the ligand L", "here": "CH₃"}], "method": {"slab": "The slab was cut from the bulk crystal, with 3 trilayers, of which the lowest is held. Some of the top layer's O were each exchanged for two F, at places that were sought with the learned potential PET-MAD and ranked in r²SCAN+rVV10. Its back has the same ending, which is held too. For this record DFT relaxed all but the 43 held atoms of the slab's 126 (Y₄₈O₆₆F₁₂), in a periodic cell of 14.97 by 14.97 Å at 120° (1.94 nm²) that is 25 Å high.", "dft": "Plane-wave PAW DFT, with a cutoff of 570 eV (around which the plane waves fade out), the Γ point alone, Gaussian smearing of 0.02 eV and a dipole correction. Each gas is one molecule in a box, at the same cutoff. Structures were converged on r²SCAN+rVV10's own forces, to 0.03 eV/Å unless a doubt says otherwise, by our optimiser, in which a learned potential only chooses the next point. Each energy is then a single point with a search for lower electronic states, magnetic ones included. The values in HSE06-D3(BJ), rev-vdW-DF2, RPBE and ωB97M-V are such single points on r²SCAN+rVV10's structures, and not those methods' own minima or saddles. RPBE has no dispersion term, so can put a state that dispersion binds, as it does a large adsorbed molecule, far too high.", "search": "Paths were searched with the potential PET-MAD (PET-MAD-S 1.6, learned from r²SCAN without spin), with D3(BJ) added. From 36 choices of reacting atoms it relaxed 251 poses with the bonds half made, tried to climb from 44 of them to saddles, and drove the bonds from 20 other starts, and found 24 paths, repeats included. The choices were of these sorts: Al goes to a bridging F of the same Y atom; Al goes to a bridging F that isn't bonded to that Y atom. One of the lowest paths was then tried in the DFT run that was kept. Each saddle has a negative curvature in DFT, and was followed down on both sides. A lower path, or another reaction altogether, may exist. Any barrier between the gas and the path's start wasn't searched for in DFT. Where a path's products lie above its saddle, it was ranked mostly by their energy in the potential. The potential also searched for deeper bound states, from about 30 starts in which the ligand had already passed. By the potential, none was deep enough for its rise to the products to exceed the path's largest. DFT relaxed the adsorbed complex from a given start, which came from a separate calculation of this gas's adsorption anywhere on this face.", "zero_point_terms": "They are harmonic, from the vibrations of 16 atoms at and around the reacting bonds, with all the others held. None is given for a value whose free molecule isn't wholly among those atoms.", "warnings": "The optimiser's points go through the program's interface for dynamics, which can warn of a trajectory's energy whenever the search jumps to an unrelated structure. A real change of electronic state at a given structure shows against its single point, and is then listed as a doubt."}, "known_errors": ["This sort missed our check against the temperatures at which chlorosilanes begin to exchange Cl for F on fluoride powders, which tests only an order. Over 14 cases, the path's highest point over the free reagent in r²SCAN+rVV10 put 16 of 22 like pairs (73%) in the measured order, where the mark was 75% and chance gives 50%. No other reagent or sort of surface was tested. Si(CH₃)₄, which doesn't react, lay above SiCl₄ on 5 of the 5 fluorides that have both values, where the mark was 5 of 6. No single step's measured barrier was found.", "A search with twice the effort and another seed led DFT to a highest saddle or a product over 0.1 eV lower in 8 of 28 repeated cases (by up to 1.19 eV), and to another sort of outcome in 3. On bare oxides alone, it found a lower one in 4 of 7. A finer k-mesh changed 14 cases' energies by 0.003 eV on average (0.4% of their mean size), and by at most 0.01.", "Molecules and crystals passed our check of the changes between like cases, against measured or tabulated enthalpies, which include the vibrations that these energies lack. r²SCAN+rVV10's mean errors, with their shares of the enthalpies' mean size, were 0.17 eV (5%) for 19 sublimations of halides, 0.10 eV (9%) for 13 gaseous dimers and adducts, 0.31 eV (33%) for 9 gas reactions that each exchange two to four F for Cl (half of it from InF₃ alone) and 0.33 eV (35%) for 4 reactions that form gaseous acetylacetonates. In the first two groups its values mostly lie above the enthalpies. On r²SCAN+rVV10's structures the four shares were 4, 8, 50 and 52% in HSE06-D3(BJ); 11, 10, 39 and 46% in rev-vdW-DF2; 43, 42, 41 and 53% in RPBE; 4, 5, 35 and 24% in ωB97M-V.", "Energies are electronic ones, extrapolated to no smearing, with no zero-point, thermal or entropy terms and no spin–orbit coupling. They hold for this slab and coverage, and the slab's size wasn't varied for this case."], "doubts": ["Some of these results are doubtful; see the notes after them."], "reacting_bonds": {"site_and_mechanism": "Al goes to a bridging F of the same Y atom", "bonds_to_form": ["C132–Y102", "Al127–F122"], "bonds_to_break": ["Al127–C132"], "bonds_free_to_break_or_stay": ["F122–Y102"]}, "outcome": "One saddle was found on the path. The step's largest rise is from the adsorbed complex to the products apart.", "values": [{"quantity": "barrier", "definition": "The energy of the saddle less that of the adsorbed complex. The path itself starts 1.34 eV above the latter, and no barrier between those two was calculated.", "eV": {"r²SCAN+rVV10": 2.88, "HSE06-D3(BJ)": 2.92, "rev-vdW-DF2": 2.67, "RPBE": 2.29, "ωB97M-V": 2.95}, "agreement": "The slab's 4 methods with dispersion span 0.28 eV, or 10% of r²SCAN+rVV10's value.", "zero_point_term_to_add_eV": {"r²SCAN+rVV10": -0.01}}, {"quantity": "saddle's energy from the gas", "definition": "The energy of the saddle less that of the reactants apart. It's negative where the saddle lies below the gas's level.", "eV": {"r²SCAN+rVV10": 0.31, "HSE06-D3(BJ)": 0.21, "rev-vdW-DF2": 0.51, "RPBE": 1.28, "ωB97M-V": 0.38}, "agreement": "The slab's 4 methods with dispersion agree on the sign, and span 0.30 eV, or 97% of r²SCAN+rVV10's value. RPBE, without dispersion, has the same sign as r²SCAN+rVV10."}, {"quantity": "reverse barrier", "definition": "The energy of the saddle less that of the path's end.", "eV": {"r²SCAN+rVV10": 2.35, "HSE06-D3(BJ)": 2.34, "rev-vdW-DF2": 2.13, "RPBE": 1.76, "ωB97M-V": 2.44}, "agreement": "The slab's 4 methods with dispersion span 0.31 eV, or 13% of r²SCAN+rVV10's value.", "zero_point_term_to_add_eV": {"r²SCAN+rVV10": 0.02}}, {"quantity": "largest rise", "definition": "Each method's own largest rise from one state to a later one, between the reactants and the products, among the states that it calculated. In r²SCAN+rVV10 it's from the adsorbed complex to the products apart.", "eV": {"r²SCAN+rVV10": 3.45, "HSE06-D3(BJ)": 3.55, "rev-vdW-DF2": 3.03, "RPBE": 2.29, "ωB97M-V": 3.43}, "agreement": "The slab's 4 methods with dispersion span 0.52 eV, or 15% of r²SCAN+rVV10's value."}, {"quantity": "adsorption energy", "definition": "The energy of the adsorbed complex less that of the reactants apart. It's negative where the gas binds. That state is a chemically bound adduct, with Al127–O112 formed.", "eV": {"r²SCAN+rVV10": -2.56, "HSE06-D3(BJ)": -2.71, "rev-vdW-DF2": -2.16, "RPBE": -1.01, "ωB97M-V": -2.57}, "agreement": "The slab's 4 methods with dispersion agree on the sign, and span 0.55 eV, or 21% of r²SCAN+rVV10's value. RPBE, without dispersion, has the same sign as r²SCAN+rVV10."}, {"quantity": "reaction energy", "definition": "The energy of the products apart less that of the reactants apart. It's negative where the step releases energy. The surface after was relaxed from this path's end, and may not be in its lowest form.", "eV": {"r²SCAN+rVV10": 0.88, "HSE06-D3(BJ)": 0.84, "rev-vdW-DF2": 0.87, "RPBE": 1.03, "ωB97M-V": 0.86}, "agreement": "The slab's 4 methods with dispersion agree on the sign, and span 0.04 eV, or 5% of r²SCAN+rVV10's value. RPBE, without dispersion, has the same sign as r²SCAN+rVV10."}, {"quantity": "reaction energy before anything leaves", "definition": "The energy of the path's end less that of the reactants apart.", "eV": {"r²SCAN+rVV10": -2.03, "HSE06-D3(BJ)": -2.13, "rev-vdW-DF2": -1.62, "RPBE": -0.48, "ωB97M-V": -2.05}, "agreement": "The slab's 4 methods with dispersion agree on the sign, and span 0.51 eV, or 25% of r²SCAN+rVV10's value. RPBE, without dispersion, has the same sign as r²SCAN+rVV10."}, {"quantity": "desorption energy of what leaves", "definition": "The energy of the products apart less that of the path's end. It includes the surface's relaxation afterwards, and no barrier to it was searched for.", "eV": {"r²SCAN+rVV10": 2.91, "HSE06-D3(BJ)": 2.97, "rev-vdW-DF2": 2.49, "RPBE": 1.51, "ωB97M-V": 2.92}, "agreement": "The slab's 4 methods with dispersion agree on the sign, and span 0.48 eV, or 16% of r²SCAN+rVV10's value. RPBE, without dispersion, has the same sign as r²SCAN+rVV10."}], "notes": ["The potential also found a route to the products apart with no saddle, whose top it puts at +1.0 eV, so the gas may be able to leave without crossing this one.", "The bond Al127–F122 is already made at the path's start, so the reagent is chemically bound there, and any barrier to that bond's forming is unknown.", "The first search's path had its top at +0.32 eV from the reactants apart in r²SCAN+rVV10, and a saddle at which none of the step's bonds was clearly changing. So the search was repeated from another seed. That gave a path whose saddles and end reach +0.31 eV, and whose reaction energy is +0.88 eV. It may have had no saddle, or a higher start. It was less sound or not clearly better, so this record gives the first. The first's reaction energy is +0.88 eV.", "No rate is given, since the barrier or the vibrations that were calculated don't support one."], "states": {"about": "All of these are r²SCAN+rVV10's, unless a key names another method. An atom's number is its place in the cell, and a bonded neighbour is any atom within about 1.3 times the sum of the covalent radii, which at a saddle can be a mere contact. Energies count from the surface before the step, with any arriving gas far away. An imaginary wavenumber is from DFT's curvature along a direction that the optimiser's model gave, so its size is a lower limit. Stiff vibrations are the harmonic ones above 1300 cm⁻¹, of the atoms around the reacting bonds alone. A slab's gap and edges are those of the whole thin slab at its k-points, surface states and underside included, so they aren't the material's own. Where a molecule has no bound empty level, its LUMO is a state of its box. The dipole is the whole cell's, and is positive where its positive end is on top.", "in_order": [{"state": "the surface before the step", "is": "a minimum", "lengths_Å": {"F122–Y102": 2.33}, "bonded_neighbours_Å": {"Y102": "O86 2.19, O85 2.19, O84 2.19, F121 2.33, F123 2.33, F122 2.33", "F122": "Y102 2.33, Y100 2.37, Y110 2.43"}, "bader_charges_e": {"Y102": 2.26, "F122": -0.85}, "gap_eV": {"r²SCAN+rVV10": 4.25, "HSE06-D3(BJ)": 5.17}, "band_edges_from_the_vacuum_eV": {"r²SCAN+rVV10": {"highest_filled": -6.06, "lowest_empty": -1.8}, "HSE06-D3(BJ)": {"highest_filled": -6.75, "lowest_empty": -1.59}}, "dipole_e_Å": 0.07}, {"state": "the arriving gas", "is": "a molecule of AlC₃H₉", "lengths_Å": {"Al127–C132": 1.95}, "stiff_vibrations_per_cm": [1442, 1447, 3005, 3070, 3099], "bonded_neighbours_Å": {"Al127": "C128 1.95, C132 1.95, C136 1.95", "C132": "H134 1.09, H133 1.09, H135 1.10, Al127 1.95"}, "bader_charges_e": {"Al127": 2.35, "C132": -0.75}, "homo_lumo_gap_eV": {"r²SCAN+rVV10": 5.76, "HSE06-D3(BJ)": 6.42}}, {"state": "the adsorbed complex", "is": "a minimum off the path, the lowest that was found with the gas whole, which may lie at another site", "energy_eV": -2.56, "lengths_Å": {"Al127–C132": 2.0, "Al127–O112": 1.82, "Al127–Y96": 3.18}, "stiff_vibrations_per_cm": [1455, 1478, 2992, 3052, 3072], "bonded_neighbours_Å": {"Y96": "O94 2.19, O93 2.23, O72 2.27, O91 2.27, O112 2.35, C136 2.71", "O112": "Al127 1.82, Y100 2.23, Y103 2.32, Y96 2.35", "Al127": "O112 1.82, C128 1.97, C132 2.00, C136 2.05", "C132": "H133 1.10, H134 1.10, H135 1.10, Al127 2.00, Y103 2.95"}, "bader_charges_e": {"Y96": 2.21, "O112": -1.59, "Al127": 2.43, "C132": -0.77, "sum over the atoms from the gas": 0.03}, "gap_eV": {"r²SCAN+rVV10": 4.1, "HSE06-D3(BJ)": 4.9}, "dipole_e_Å": -0.23, "other_bonds_since_the_reactants": "Y96–C136, Y103–C132 and O112–Al127 formed"}, {"state": "the path's start", "is": "a minimum", "energy_eV": -1.22, "lengths_Å": {"C132–Y102": 3.69, "Al127–F122": 1.9, "Al127–C132": 1.97, "F122–Y102": 2.41}, "other_bonds_since_the_reactants": "Y110–C128 formed"}, {"state": "the saddle", "is": "a saddle", "energy_eV": 0.31, "lengths_Å": {"C132–Y102": 2.59, "Al127–F122": 1.74, "Al127–C132": 2.4, "F122–Y102": 4.61}, "angles_deg": {"Al127–C132–Y102": 159, "F122–Y102–C132": 31, "C132–Al127–F122": 80, "Y102–F122–Al127": 89}, "imaginary_wavenumber_per_cm": 34, "stiff_vibrations_per_cm": [1455, 1482, 2968, 3078, 3096], "bonded_neighbours_Å": {"Y102": "O85 2.18, O84 2.19, O86 2.19, F123 2.35, F121 2.36, C132 2.59", "F122": "Al127 1.74, Y110 2.64", "Al127": "F122 1.74, C136 1.94, C128 1.95, C132 2.40", "C132": "H135 1.09, H133 1.10, H134 1.10, Al127 2.40, Y102 2.59"}, "bader_charges_e": {"Y102": 2.2, "F122": -0.91, "Al127": 2.42, "C132": -0.6}, "gap_eV": {"r²SCAN+rVV10": 4.27, "HSE06-D3(BJ)": 5.18}, "dipole_e_Å": -0.01, "other_bonds_since_the_reactants": "Y96–F125 and Y100–F122 parted"}, {"state": "the path's end", "is": "a minimum", "energy_eV": -2.03, "lengths_Å": {"C132–Y102": 2.6, "Al127–F122": 1.78, "Al127–C132": 4.21, "F122–Y102": 7.13}, "stiff_vibrations_per_cm": [1462, 1469, 2901, 2974, 3004], "bonded_neighbours_Å": {"Y102": "O85 2.18, O84 2.19, O86 2.20, F123 2.33, F121 2.34, C132 2.60", "F122": "Al127 1.78, Y96 2.32", "Al127": "F122 1.78, O112 1.80, C128 1.96, C136 2.00", "C132": "H134 1.10, H133 1.10, H135 1.11, Y102 2.60, Y100 2.71, Y110 2.73"}, "bader_charges_e": {"Y102": 2.22, "F122": -0.89, "Al127": 2.48, "C132": -0.68}, "gap_eV": {"r²SCAN+rVV10": 4.22, "HSE06-D3(BJ)": 5.04}, "dipole_e_Å": -0.24, "other_bonds_since_the_reactants": "Y96–F122, Y100–C132, Y103–C136, Y110–C132 and O112–Al127 formed, and Y100–F122 and Y110–F122 parted"}, {"state": "the surface after the step", "is": "a minimum", "lengths_Å": {"C132–Y102": 2.67}, "stiff_vibrations_per_cm": [1463, 1466, 2900, 2953, 2995], "bonded_neighbours_Å": {"Y102": "O85 2.18, O84 2.18, O86 2.20, F121 2.34, F123 2.34, C132 2.67", "C132": "H134 1.10, H133 1.11, H135 1.11, Y102 2.67, Y100 2.73, Y110 2.74"}, "bader_charges_e": {"Y102": 2.22, "C132": -0.67}, "gap_eV": {"r²SCAN+rVV10": 4.26, "HSE06-D3(BJ)": 5.17}, "band_edges_from_the_vacuum_eV": {"r²SCAN+rVV10": {"highest_filled": -6.04, "lowest_empty": -1.78}, "HSE06-D3(BJ)": {"highest_filled": -6.73, "lowest_empty": -1.56}}, "dipole_e_Å": 0.09, "other_bonds_since_the_reactants": "Y100–C132 and Y110–C132 formed"}, {"state": "the leaving gas", "is": "a molecule of AlC₂H₆F", "lengths_Å": {"Al127–F122": 1.66}, "bonded_neighbours_Å": {"F122": "Al127 1.66", "Al127": "F122 1.66, C136 1.94, C128 1.94"}, "bader_charges_e": {"F122": -0.89, "Al127": 2.41}, "homo_lumo_gap_eV": {"r²SCAN+rVV10": 6.16, "HSE06-D3(BJ)": 6.69}}]}, "structures": {"about": "Positions in Å of the reacting groups and the atoms that hold them, with the vacuum along +z. The minima and saddles are r²SCAN+rVV10's. The slab is periodic in its plane, so two bonded atoms may be printed a cell apart.", "the path's start": "O84 9.13 14.04 12.34; O85 7.63 10.99 12.38; O86 5.70 13.84 12.32; Y96 12.98 10.01 13.14; Y100 11.14 12.92 13.17; Y102 7.44 12.99 13.25; Y103 15.08 12.90 13.40; Y110 9.17 9.67 13.61; O112 13.04 12.16 13.78; F121 7.42 15.02 14.37; F122 9.30 12.09 14.51; F123 5.72 11.89 14.38; Al127 9.34 11.88 16.39; C128 9.03 9.91 16.49; H129 8.12 9.48 16.04; H130 9.88 9.26 16.25; H131 8.87 9.76 17.56; C132 7.80 12.98 16.93; H133 6.85 12.66 16.48; H134 7.91 14.05 16.73; H135 7.65 12.88 18.01; C136 11.16 12.47 16.83; H137 11.93 11.75 16.55; H138 11.43 13.42 16.38; H139 11.25 12.62 17.92", "the saddle": "O84 9.14 14.03 12.33; O85 7.66 10.98 12.38; O86 5.67 13.85 12.32; Y96 13.06 10.09 13.10; Y100 11.12 12.90 13.17; Y102 7.45 12.97 13.23; Y103 15.11 12.93 13.39; Y110 9.23 9.61 13.62; O112 13.07 12.23 13.72; F121 7.40 15.05 14.36; F122 10.96 10.76 15.24; F123 5.72 11.90 14.39; Al127 10.48 11.43 16.78; C128 9.55 10.13 17.88; H129 8.92 9.45 17.30; H130 10.26 9.50 18.43; H131 8.91 10.61 18.62; C132 8.85 12.47 15.35; H133 8.72 11.44 15.68; H134 9.84 12.92 15.48; H135 8.16 13.08 15.95; C136 11.74 12.79 17.37; H137 12.60 12.34 17.88; H138 12.13 13.37 16.53; H139 11.29 13.49 18.08", "the path's end": "O84 9.15 14.05 12.33; O85 7.63 10.98 12.32; O86 5.70 13.84 12.31; Y96 13.04 9.95 13.19; Y100 11.03 12.92 13.19; Y102 7.49 12.95 13.24; Y103 15.15 12.93 13.43; Y110 9.18 9.70 13.53; O112 12.98 12.20 14.07; F121 7.43 15.00 14.38; F122 13.63 10.07 15.42; F123 5.75 11.90 14.39; Al127 13.32 11.79 15.78; C128 11.91 11.87 17.14; H129 11.19 11.05 17.12; H130 12.40 11.82 18.12; H131 11.34 12.81 17.14; C132 9.20 12.02 14.96; H133 10.03 11.44 15.40; H134 9.24 12.94 15.57; H135 8.30 11.51 15.38; C136 14.99 12.71 16.36; H137 15.87 12.07 16.44; H138 15.31 13.65 15.89; H139 14.73 13.01 17.38"}, "notes_on_the_results": {"doubts": ["The path's start lies 1.34 eV above the adsorbed complex. No path up to it was converged, so a higher saddle may lie there.", "At the saddle none of the step's own bonds is clearly forming or breaking: each is either well beyond a bond's length or little changed by the unstable mode, in which F122 moves most. So it's either a very loose saddle or that of another motion on the way, such as a group's turning. Values that rest on it are this path's, and a better path may lie lower.", "In the adsorbed complex, from which the barrier counts, the gas is bonded to Y96 and O112 and not to the reacting site. In r²SCAN+rVV10 1.34 eV of that value is its move from there to the path's start."]}, "run_times": ["search for a molecule's low forms with the learned potential OrbMol-v2, 2 runs (10 to 13 atoms): 18 s each on 8 vCPUs (AMD EPYC).", "search for the step's paths with the learned potential PET-MAD and D3(BJ), 2 runs (139 atoms): 7,143 to 11,935 s each on 16 vCPUs (AMD EPYC).", "r²SCAN+rVV10 relaxation, with the learned potential PET-MAD choosing the steps, 14 runs (126 to 139 atoms): 58 to 432 s each on 16 vCPUs (AMD EPYC, AMD EPYC 9755, Intel Xeon, Intel Xeon 6975P-C).", "r²SCAN+rVV10 single point, with a search for lower electronic states, 20 runs (126 to 139 atoms): 124 to 306 s each on 16 vCPUs (AMD EPYC, AMD EPYC 9755, Intel Xeon, Intel Xeon 6975P-C, Intel Xeon Platinum 8488C).", "r²SCAN+rVV10 relaxation of a molecule in the DFT code, with the learned potential PET-MAD choosing the steps, 4 runs (10 to 13 atoms): 21 to 46 s each on 8 vCPUs (AMD EPYC, Intel Xeon).", "r²SCAN+rVV10 single point of a molecule in the DFT code, with a search for lower electronic states, 6 runs (10 to 13 atoms): 26 to 65 s each on 8 vCPUs (AMD EPYC, Intel Xeon).", "r²SCAN+rVV10 search for saddles and their ends in the DFT code, with the learned potential PET-MAD choosing the steps, 2 runs (139 atoms): 761 to 1,350 s each on 16 vCPUs (AMD EPYC).", "rev-vdW-DF2 single point of a molecule in the DFT code, with a search for lower electronic states, 5 runs (10 to 13 atoms): 19 to 56 s each on 8 vCPUs (AMD EPYC, Intel Xeon).", "RPBE single point of a molecule in the DFT code, with a search for lower electronic states, 5 runs (10 to 13 atoms): 11 to 31 s each on 8 vCPUs (AMD EPYC, AMD EPYC 9755, Intel Xeon).", "HSE06-D3(BJ) single point of a molecule in the DFT code, with a search for lower electronic states, 5 runs (10 to 13 atoms): 29 to 72 s each on 8 vCPUs (AMD EPYC, AMD EPYC 9755, Intel Xeon).", "ωB97M-V single point of a molecule in the DFT code, with a search for lower electronic states, 3 runs (10 to 13 atoms): 118 to 163 s each on 8 vCPUs (AMD EPYC, Intel Xeon).", "rev-vdW-DF2 single point, with a search for lower electronic states, 4 runs (126 to 139 atoms): 57 to 110 s each on 16 vCPUs (AMD EPYC, Intel Xeon 6975P-C).", "RPBE single point, with a search for lower electronic states, 4 runs (126 to 139 atoms): 55 to 103 s each on 16 vCPUs (AMD EPYC, AMD EPYC 9755, Intel Xeon).", "HSE06-D3(BJ) single point, with a search for lower electronic states (126 atoms): 781 s on 16 vCPUs (AMD EPYC 9755).", "ωB97M-V single point, with a search for lower electronic states (126 atoms): 2,552 s on 16 vCPUs (Intel Xeon 6975P-C).", "rev-vdW-DF2 single points on 4 structures in the DFT code, with a search for lower electronic states, 2 runs (139 atoms): 592 to 971 s each on 16 vCPUs (Intel Xeon, Intel Xeon Platinum 8259CL).", "RPBE single points on 4 structures in the DFT code, with a search for lower electronic states, 2 runs (139 atoms): 364 to 415 s each on 16 vCPUs (Intel Xeon 6975P-C).", "HSE06-D3(BJ) single points on 4 structures in the DFT code, with a search for lower electronic states (139 atoms): 3,162 s on 16 vCPUs (Intel Xeon 6975P-C).", "a run of the DFT code that needed more memory (139 atoms): 4,876 s on 16 vCPUs (Intel Xeon 6975P-C).", "ωB97M-V single points on 4 structures in the DFT code, with a search for lower electronic states, 2 runs (139 atoms): 255 to 292 s each on one H100.", "r²SCAN+rVV10 force constants by finite differences in the DFT code, 11 runs (126 to 139 atoms): 575 to 3,021 s each on 16 vCPUs (AMD EPYC, AMD EPYC 9755, Intel Xeon, Intel Xeon 6975P-C).", "r²SCAN+rVV10 force constants by finite differences in the DFT code, 4 runs (10 to 13 atoms): 86 to 542 s each on 8 vCPUs (AMD EPYC, AMD EPYC 9755, Intel Xeon).", "HSE06-D3(BJ) single point, with a search for lower electronic states, 2 runs (126 to 129 atoms): 22 to 28 s each on one H200.", "ωB97M-V single point, with a search for lower electronic states, 2 runs (126 to 129 atoms): 46 to 66 s each on one H200.", "HSE06-D3(BJ) single points on 4 structures in the DFT code, with a search for lower electronic states (139 atoms): 98 s on one H100.", "search for bound states with the learned potential PET-MAD and D3(BJ), 2 runs (139 atoms): 298 to 434 s each on 16 vCPUs (AMD EPYC, Intel Xeon).", "HSE06-D3(BJ) single point, with a search for lower electronic states (139 atoms): 26 s on one H100.", "ωB97M-V single point, with a search for lower electronic states (139 atoms): 75 s on one H100.", "search for low forms with the learned potential PET-MAD and D3(BJ) (129 atoms): 993 s on 16 vCPUs (AMD EPYC).", "r²SCAN+rVV10 relaxation of a molecule in the DFT code, with the learned potential OrbMol-v2 choosing the steps, 2 runs (10 to 13 atoms): 20 to 28 s each on 16 vCPUs (AMD EPYC).", "a run of the DFT code that needed more memory, 2 runs (10 to 13 atoms): 31 to 49 s each on 8 vCPUs (AMD EPYC).", "ωB97M-V single point of a molecule in the DFT code, with a search for lower electronic states, 2 runs (10 to 13 atoms): 19 s each on one H200."]}